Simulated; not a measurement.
{"formula": "Mg3CdTe4", "space_group": "P-43m", "property": "a dopant's or impurity's charge states, levels and formation energy", "of": {"defect": "As on Te's site"}, "series": ["Guests on Te's site in Mg3CdTe4 (P-43m)", "As on Te's site in different crystals"], "results": {"r²SCAN+rVV10": {"method": {"name": "r²SCAN+rVV10 supercell at one k-point, searched from several starting structures in PBEsol, corrected for its size, and set against HSE06's band edges, with the energies of the states that are stable or nearly so from a larger supercell of 96 atoms", "program": "VASP 6.6.1 for the supercells and the alignment of the band edges, and our DFT code for the host's permittivities, gap in HSE06 and competing phases, with our own scripts for the search, the relaxations and the size correction", "known_error": "As it's run here, 23 levels of single acceptors were 0.20 eV from measured ones on average, or 48% of their mean depth, and mostly too deep. It gave no value for 1 more, which may be the harder ones. The tests of the method as it's run here weren't blind: the calculation, and our rules for which values count, were refined after results on those cases had been seen, though nothing was fitted to them. With earlier builds and no larger supercell, a blind test missed our pass mark on 15 acceptors, whose depths were 0.20 eV from measured ones on average (75% of the mean depth), and mostly too large. Localised holes have come out as much as 0.8 eV too deep, which for Zn in Ga₂O₃ was 108% of the measured depth. Formation energies were checked only for 8 interstitial 3d metals in Si, and were 0.43 eV (16%) from measured ones on average, and mostly too low.", "formation_energies": "They are VASP's, all raised by 0.02 eV, which is our DFT code's difference from it on single points at a charge of −1, each with its own elements. That is because VASP's PAW files here are lighter."}, "values": {"host_band_gap_in_HSE06_eV": 2.75, "stable_charges": [1, 0, -1], "transition_levels": [{"charges": "+1/0", "above_valence_band_eV": null, "below_conduction_band_eV": null}, {"charges": "0/-1", "rests_on": "the carrier's orbital in the distorted cell without it, which avoids self-interaction", "above_valence_band_eV": 0.87, "below_conduction_band_eV": 1.89, "kind": "hole localised at the defect"}], "formation_energy_with_fermi_level_at_valence_band_top_eV": {"+3": 1.26, "+2": 1.16, "+1": 1.06, "0": 1.22, "-1": 2.09}, "formation_energy_with_fermi_level_in_mid_gap_eV": 0.71, "growth_for_these_energies": {"favours_the_defect": "most", "chemical_potentials_from_elements_at_0_K_eV": {"As": -0.09, "Te": -0.81}, "in_equilibrium_with": ["solid CdAs₂ from the Materials Project", "solid CdTe from the Materials Project", "solid Mg₃As₂ from the Materials Project", "solid MgTe from the Materials Project"]}, "unpaired_electrons": {"+1": 0, "0": 1, "-1": 0}, "capture_of_a_carrier": {"charge_before": 0, "captures": "electron", "zero_phonon_line_eV": 1.89, "relaxation_energy_eV": 0.45, "mean_phonon_energy_meV": 27, "huang_rhys_factor": 16.2, "classical_barrier_to_nonradiative_capture_eV": 1.17, "emission_peak_if_radiative_eV": 1.44, "emission_width_at_300_K_eV": 0.37}}, "bader_charges": {"method": "Bader's partition of r²SCAN+rVV10's density in our DFT code, on VASP's structures and spins, in units of e. They are usually much smaller than formal charges.", "by_the_cell's_charge": {"+1": {"guest": -1.35, "atom_that_it_replaces": -1.36, "nearest_neighbours": [{"element": "Mg", "count": 3, "mean_charge": 1.6, "in_the_perfect_crystal": 1.6}, {"element": "Te", "count": 1, "mean_charge": -1.0, "in_the_perfect_crystal": -1.36}]}, "−1": {"guest": -1.83, "atom_that_it_replaces": -1.36, "nearest_neighbours": [{"element": "Mg", "count": 3, "mean_charge": 1.59, "in_the_perfect_crystal": 1.6}, {"element": "Cd", "count": 1, "mean_charge": 0.58, "in_the_perfect_crystal": 0.62}]}}}, "second_code": {"method": "Our DFT code repeated the stable states in r²SCAN+rVV10 as single points on VASP's structures and spins, with its own PAW files and its own energies of the elements. It then searched each for a lower electronic state, with the spin free and the atoms held. The structures, the band edges, any change in a larger supercell and any hydrogen-like estimate are taken from the first calculation, so those aren't checked. For a localised carrier only the closed shell at its structure was repeated, since its energy is taken from that.", "levels_above_valence_band": {"(0/−1)": {"VASP_eV": 0.87, "dft_eV": 0.87, "difference_as_percent_of_the_gap": 0.0}}, "formation_energy_from_the_elements_in_mid_gap": {"VASP_eV": 1.42, "dft_eV": 1.44, "difference_as_percent": 1.3}, "search_by_charge": {"+1": "It found no state more than 0.05 eV lower.", "−1": "It found no state more than 0.05 eV lower."}}}, "HSE06": {"method": {"name": "HSE06 supercell at one k-point, with the atoms relaxed from where r²SCAN+rVV10 left them after a search in PBEsol, and corrected for its size, with r²SCAN+rVV10's changes of energy in a larger supercell of 96 atoms", "program": "Our DFT code, after the semilocal runs in VASP 6.6.1, with our own scripts for the search, the relaxations and the size correction", "known_error": "As it's run here, 22 levels of single acceptors were 0.12 eV from measured ones on average, or 29% of their mean depth. It gave no value for 2 more, which may be the harder ones. The tests of the method as it's run here weren't blind: the calculation, and our rules for which values count, were refined after results on those cases had been seen, though nothing was fitted to them. It usually binds a localised hole less deeply than the study in r²SCAN does."}, "values": {"host_band_gap_eV": 2.75, "stable_charges": [1, -1], "further_charges_may_be_stable": true, "transition_levels": [{"charges": "+1/-1", "above_valence_band_eV": 0.61, "below_conduction_band_eV": 2.14}]}}, "DD-RSH-CAM": {"method": {"name": "DD-RSH-CAM supercell at one k-point, with the atoms relaxed from where r²SCAN+rVV10 left them after a search in PBEsol, and corrected for its size, with r²SCAN+rVV10's changes of energy in a larger supercell of 96 atoms", "program": "Our DFT code, after the semilocal runs in VASP 6.6.1, with our own scripts for the search, the relaxations and the size correction", "known_error": "As it's run here, 20 levels of single acceptors were 0.53 eV from measured ones on average, or 122% of their mean depth, and mostly too deep. We count that as a miss. It gave no value for 4 more, which may be the harder ones. The tests of the method as it's run here weren't blind: the calculation, and our rules for which values count, were refined after results on those cases had been seen, though nothing was fitted to them. Localised holes have come out over 1 eV too deep, which for Li in MgO is over 150% of the measured depth."}, "values": {"host_band_gap_eV": 3.36, "stable_charges": [3, 1, 0, -1], "further_charges_may_be_stable": true, "transition_levels": [{"charges": "+3/+1", "above_valence_band_eV": 0.24, "below_conduction_band_eV": 3.12}, {"charges": "+1/0", "above_valence_band_eV": 0.89, "below_conduction_band_eV": 2.46}, {"charges": "0/-1", "above_valence_band_eV": 0.91, "below_conduction_band_eV": 2.44}], "capture_of_a_carrier": {"charge_before": 0, "captures": "electron", "zero_phonon_line_eV": 2.44, "relaxation_energy_eV": 0.45, "mean_phonon_energy_meV": 25, "huang_rhys_factor": 18.1, "classical_barrier_to_nonradiative_capture_eV": 2.19, "emission_peak_if_radiative_eV": 1.99, "emission_width_at_300_K_eV": 0.37}}}}, "agreement": "The functionals r²SCAN+rVV10, HSE06 and DD-RSH-CAM agree that this defect can turn positive (a donor level) or negative (an acceptor level), but not on its charges: in r²SCAN+rVV10 it is stable at a charge of +1, 0 and −1; in HSE06 at +1 and −1; in DD-RSH-CAM at +3, +1, 0 and −1. A level counts here however deep it is, and needn't dope the crystal. Further charges may be stable in HSE06 and DD-RSH-CAM. The one level that can be compared is (0/−1): r²SCAN+rVV10 and DD-RSH-CAM put it 32% and 27% of the way up their gaps, and differ by 5% of the gap. Levels that aren't settled in r²SCAN+rVV10 are left out of this comparison, and may differ more. These results aren't independent: the hybrids start from r²SCAN+rVV10's structures and spins, or from each other's, and try no other charge, and r²SCAN+rVV10 takes HSE06's band edges.", "formation_energy_from_the_elements_in_mid_gap": {"about": "The guest comes from its element at 0 K, and any atom that it replaces returns to its own, so no compound limits their chemical potentials. The Fermi level is in the middle of HSE06's gap, and each method has its own lowest charge there. The elements have r²SCAN's structures and magnetic orders in each method, but for weak moments and moves worth under 0.05 eV, and any change that r²SCAN found in a larger supercell is added in each. Unless it's noted otherwise, the r²SCAN and rev-vdW-DF2 values are VASP's, shifted by our DFT code's difference from it on single points in r²SCAN. The HSE06 value comes from the same code and supercells as its levels, with no dispersion forces. The rev-vdW-DF2 value comes from single points in VASP on r²SCAN's structures and spins, at each charge within 0.5 eV of the lowest in r²SCAN. HSE06's and rev-vdW-DF2's formation energies haven't been checked against measurements.", "r²SCAN+rVV10": {"program": "VASP, shifted towards our DFT code", "charge": -1, "energy_eV": 1.44}, "HSE06": {"program": "our DFT code", "charge": -1, "energy_eV": 1.48, "by_charge_with_fermi_level_at_valence_band_top_eV": {"+1": 1.63, "−1": 2.85}}, "rev-vdW-DF2": {"program": "VASP, shifted towards our DFT code", "charge": -1, "energy_eV": 1.24}, "agreement": {"on_the_sign": "they agree", "spread_eV": 0.24, "spread_as_percent_of_the_mean_size": 17}}, "explaining_quantities": {"about": "These are for the first supercell, and the charges that came out stable, except those whose energy is only an estimate. Each functional relaxes from the last one's structure, and stops once it's predicted to gain under 8 meV more (16 in r²SCAN, after its first step), so distances may be a few hundredths of an Å off its own minimum, or still the last one's. One k-point can split bonds that should be equal, by as much as 6% for a soft centre in a narrow gap, and so a splitting of that size doesn't show a real distortion. A guest's move off its site may be false too. Orbitals are Kohn–Sham ones at the supercell's one k-point, which misses the band edges, and count from that functional's own valence-band top with no correction for the cell's charge, so they aren't transition levels. The nearest atoms needn't all be bonded.", "host_band_edges_on_r²SCAN+rVV10's_structure_with_the_mean_potentials_aligned": {"r²SCAN+rVV10": {"valence_band_top_eV": 0.0, "conduction_band_bottom_eV": 2.4}, "HSE06": {"valence_band_top_eV": -0.29, "conduction_band_bottom_eV": 2.46}}, "host_static_permittivity_in_r²SCAN_principal_values": [7.9, 7.9, 7.9], "r²SCAN+rVV10": {"moments_and_shares": "within VASP's atomic spheres", "nearest_atoms_of_the_replaced_atom_Å": {"Mg": [2.78, 2.79, 2.79], "Cd": [2.83]}, "by_charge": {"+1": {"nearest_atoms_Å": {"Mg": [2.56, 2.62, 2.62], "Te": [2.73]}, "guest_off_its_site_Å": 0.87, "largest_move_of_a_host_atom_Å": 0.99, "the_cell's_moment_μB": 0, "highest_filled_orbital": {"eV": -0.05, "percent_on_the_guest": 36}, "lowest_empty_orbital": {"eV": 2.09, "percent_on_the_guest": 38}}, "0": {"nearest_atoms_Å": {"Mg": [2.61, 2.67, 2.74], "Cd": [2.63]}, "guest_off_its_site_Å": 0.15, "largest_move_of_a_host_atom_Å": 0.22, "percent_of_the_trapped_carrier_on_the_guest": 58}, "-1": {"no_atom_moved_in_this_functional": true, "nearest_atoms_Å": {"Mg": [2.53, 2.54, 2.54], "Cd": [2.58]}, "guest_off_its_site_Å": 0.08, "largest_move_of_a_host_atom_Å": 0.33, "the_cell's_moment_μB": 0, "highest_filled_orbital": {"eV": 0.19, "percent_on_the_guest": 44}, "lowest_empty_orbital": {"eV": 3.21, "percent_on_the_guest": 1}}}}, "HSE06": {"moments_and_shares": "Hirshfeld's and Voronoi's, in our DFT code", "nearest_atoms_of_the_replaced_atom_Å": {"Mg": [2.78, 2.79, 2.79], "Cd": [2.83]}, "by_charge": {"+1": {"nearest_atoms_Å": {"Mg": [2.56, 2.62, 2.62], "Te": [2.69]}, "guest_off_its_site_Å": 0.89, "largest_move_of_a_host_atom_Å": 1.03, "the_cell's_moment_μB": 0, "highest_filled_orbital": {"eV": -0.05, "percent_on_the_guest": 31}, "lowest_empty_orbital": {"eV": 2.73, "percent_on_the_guest": 27}}, "-1": {"no_atom_moved_in_this_functional": true, "nearest_atoms_Å": {"Mg": [2.53, 2.54, 2.54], "Cd": [2.58]}, "guest_off_its_site_Å": 0.08, "largest_move_of_a_host_atom_Å": 0.33, "the_cell's_moment_μB": 0, "highest_filled_orbital": {"eV": 0.16, "percent_on_the_guest": 36}, "lowest_empty_orbital": {"eV": 3.66, "percent_on_the_guest": 1}}}}, "DD-RSH-CAM": {"moments_and_shares": "Hirshfeld's and Voronoi's, in our DFT code", "nearest_atoms_of_the_replaced_atom_Å": {"Mg": [2.78, 2.78, 2.78], "Cd": [2.84]}, "by_charge": {"+3": {"nearest_atoms_Å": {"Te": [2.6, 2.64], "Mg": [2.67, 2.81]}, "guest_off_its_site_Å": 1.71, "largest_move_of_a_host_atom_Å": 0.97, "the_cell's_moment_μB": 0, "highest_filled_orbital": {"eV": -0.16, "percent_on_the_guest": 31}, "lowest_empty_orbital": {"eV": 2.77, "percent_on_the_guest": 25}}, "+1": {"nearest_atoms_Å": {"Mg": [2.57, 2.62, 2.62], "Te": [2.68]}, "guest_off_its_site_Å": 0.89, "largest_move_of_a_host_atom_Å": 1.03, "the_cell's_moment_μB": 0, "highest_filled_orbital": {"eV": -0.04, "percent_on_the_guest": 32}, "lowest_empty_orbital": {"eV": 3.28, "percent_on_the_guest": 26}}, "0": {"nearest_atoms_Å": {"Mg": [2.62, 2.63, 2.66], "Cd": [2.74]}, "guest_off_its_site_Å": 0.12, "largest_move_of_a_host_atom_Å": 0.26, "the_cell's_moment_μB": 1, "moment_on_the_guest_μB": 0.58, "highest_filled_orbital": {"eV": -0.16, "percent_on_the_guest": 22}, "lowest_empty_orbital": {"eV": 1.39, "percent_on_the_guest": 48}}, "-1": {"no_atom_moved_in_this_functional": true, "nearest_atoms_Å": {"Mg": [2.53, 2.53, 2.53], "Cd": [2.59]}, "guest_off_its_site_Å": 0.08, "largest_move_of_a_host_atom_Å": 0.33, "the_cell's_moment_μB": 0, "highest_filled_orbital": {"eV": 0.19, "percent_on_the_guest": 37}, "lowest_empty_orbital": {"eV": 4.3, "percent_on_the_guest": 1}}}}}, "structure": {"host": {"relaxed_in": "r²SCAN+rVV10", "relaxed_by": "our DFT code", "cell": {"a": 6.458}, "sites": [["Mg", "3c", 0, 0.5, 0.5], ["Cd", "1a", 0, 0, 0], ["Te", "4e", 0.2529, 0.2529, 0.2529]], "starting_structure": "an ordered model of a disordered alloy, made by putting other elements into a structure from the Materials Project or the Crystallography Open Database and relaxing it with the learned potential PET-OMat"}, "defect_in_r²SCAN+rVV10": {"supercell_vectors_Å": [[6.458, -6.458, 6.458], [6.458, -6.458, -6.458], [6.458, 12.917, 0.0]], "the_16_nearest_atoms_from_the_guest_by_charge_Å": {"+1": [["Mg", -2.31, 0.78, 0.78], ["Mg", 1.27, -1.99, 1.13], ["Mg", 1.33, 1.08, -1.98], ["Te", 0.02, 1.93, 1.94], ["Te", 3.22, 2.62, -0.65], ["Te", 3.2, -0.69, 2.64], ["Cd", -2.3, -2.52, -2.54], ["Mg", 1.46, 0.84, 4.13], ["Mg", 1.5, 4.1, 0.9], ["Te", -0.17, 2.54, -3.81], ["Te", -3.67, -0.63, 2.68], ["Te", -0.31, -3.79, 2.55], ["Te", -3.67, 2.68, -0.62], ["Te", 2.81, -3.79, -0.47], ["Te", 2.81, -0.53, -3.82], ["Mg", 4.72, 1.01, 1.04]], "0": [["Mg", -1.5, 1.49, 1.54], ["Cd", -1.42, -1.67, -1.45], ["Mg", 1.76, 1.38, -1.45], ["Mg", 1.7, -1.62, 1.42], ["Te", 0.15, 3.01, -3.14], ["Te", 0.12, 3.09, 3.18], ["Te", -3.11, -0.11, -3.19], ["Te", -3.18, 3.12, 0.01], ["Te", -3.14, -0.07, 3.19], ["Te", 0.14, -3.26, 3.1], ["Te", 3.27, -0.09, 3.16], ["Te", 3.33, 3.12, 0.05], ["Te", -3.17, -3.36, 0.02], ["Te", 3.3, -0.09, -3.23], ["Te", 0.09, -3.34, -3.21], ["Te", 3.32, -3.37, 0.01]], "-1": [["Mg", 1.41, 1.41, -1.56], ["Mg", -1.55, 1.42, 1.42], ["Mg", 1.42, -1.55, 1.42], ["Cd", -1.48, -1.5, -1.49], ["Te", 3.12, 3.12, -0.07], ["Te", 3.12, -0.07, 3.13], ["Te", -0.07, 3.13, 3.13], ["Te", 3.12, -3.3, -0.02], ["Te", 3.12, -0.02, -3.3], ["Te", -3.29, -0.01, 3.13], ["Te", -0.02, 3.12, -3.3], ["Te", -3.3, 3.13, -0.02], ["Te", -0.02, -3.3, 3.13], ["Te", -3.27, -0.08, -3.28], ["Te", -3.28, -3.28, -0.08], ["Te", -0.07, -3.28, -3.29]]}}}, "notes": {"on all the methods": ["Charges from +5 to −1 were calculated, in a supercell of 48 atoms whose images lie 11.2 Å apart. There, at one mean-value k-point, away from Γ, VASP relaxed 93 defect structures with PBEsol, and then, with r²SCAN+rVV10, the best at each charge that the defect held. A relaxation stops, often at its first step in the second functional, once it is predicted to gain under 4 meV more in the first or 8 meV in the second (16 after its first step), and that gain is counted. One that runs out of steps may have up to 50 meV left. The size correction (after Kumagai and Oba) uses a static permittivity of 7.9. Of the structures in PBEsol, 44 began from random distortions, at charges of +3, +2, +1, 0 and −1, and nine of these came to no usable end. Where PBEsol left other forms near the best there, the lowest few were relaxed in r²SCAN+rVV10 too. Last, 13 in PBEsol began from the best structure of a nearby charge. That stage found no clearly lower state that is counted. Since the first supercell's size can decide between close structures, one more of them, at a charge of +2, was relaxed in r²SCAN+rVV10 in a larger one too. No clearly lower state came of that.", "Only the nearest neighbours are listed, so longer bonds may be left out.", "Every value leaves out spin–orbit coupling, which in r²SCAN+rVV10 narrows the host's gap by 0.26 eV (11%).", "The host was relaxed with its symmetry kept. On a coarser k-mesh that both codes took, VASP's gap with the supercell's PAW files differs from our DFT code's in HSE06 by −0.081 eV (−3.0%), and in DD-RSH-CAM by −0.085 eV (−2.5%). The conduction-band bottom is set by our DFT code's gap, so depths below it from VASP's cells would change by as much against VASP's own.", "DD-RSH-CAM's share of exact exchange comes from the electronic permittivity in r²SCAN, and wasn't made self-consistent. Fitted to the screening in the random-phase approximation on r²SCAN's bands, its inverse range is 1.11 Å⁻¹.", "The search can still miss a lower structure. In 91 settled defects of a random sample, twelve further random starting structures at each charge that they held lowered the least energy at some Fermi level by over 0.1 eV in 11, in r²SCAN's first supercell. The median of those falls was 0.4 eV (17% of the gap), and the largest 1.9 eV. Counting unstable charges too, 27 of 424 states fell by over 0.1 eV. This record's values include no such further random structures.", "To scale any error here, 0.1 eV is 3.6% of this crystal's gap in HSE06. The tests and other runs of ours that the methods' notes cite mostly used earlier builds of the programs."], "on r²SCAN+rVV10": ["Aligned by the mean electrostatic potential, HSE06's valence-band top lies 0.29 eV below r²SCAN+rVV10's, and its conduction-band bottom 0.06 eV above r²SCAN+rVV10's, whose gap is 2.40 eV with the supercell's settings. Unless it is said below, a deep level stays put while those edges move, so its depth changes by that edge's shift.", "With r²SCAN+rVV10, VASP also relaxed the states that are stable or nearly so in a larger supercell, of 96 atoms whose images lie 15.8 Å apart, and corrected them likewise. That changed their energies by +0.03 eV at +3, −0.09 eV at +2, −0.03 eV at +1, −0.02 eV at 0, 0.00 eV at 0 with the hole trapped and −0.01 eV at −1. The results include those changes, while the structures and the relaxation that follows a capture are the first cell's. Any other charge takes the change of the nearest one that was repeated without a trapped carrier. Counting from the valence-band top, the first cell alone gave (+1/0) unsettled at 0.13 eV; (0/−1) at 0.87 eV.", "The level (+1/0) isn't settled, since if the localised hole comes out too deep, it comes out too near the valence band. The crossing (+1/−1) doesn't depend on that, and lies 0.51 eV above the valence-band top. At the level (0/−1) the hole is localised on a single As (one with 1 Cd and 3 Mg neighbours). Its energy is taken from the orbital that it empties, in the distorted cell with that orbital filled, since r²SCAN would spread it out, and moves with the valence-band top from r²SCAN to HSE06.", "At a charge of −1, it has 3 Mg at 2.54 Å and 1 Cd at 2.58 Å, where Te had 3 Mg at 2.79 Å and 1 Cd at 2.83 Å. At a charge of +1, it has 3 Mg at 2.56 to 2.62 Å and 1 Te at 2.73 Å, where Te had 3 Mg at 2.79 Å and 1 Cd at 2.83 Å (of which 1 Cd is now 4.25 Å away), and lies 0.9 Å off the site, and one Te atom has moved 1.0 Å towards the defect's site. At a charge of 0 the defect has the localised hole. 58% of its orbital is on one As, with 6% on one Te, 4.4 Å away. The As's 3 bonds to Mg, of 2.54 Å, lengthen by between 0.07 and 0.20 Å, and its bond to Cd, of 2.58 Å, lengthens by 0.05 Å. The As moves 0.20 Å relative to those neighbours.", "At a charge of +3 it or the atoms near it can rearrange, but the best such structure that was found misses being stable by 0.21 eV where it comes nearest: it has 2 Mg at 2.66 to 2.81 Å and 2 Te at 2.66 to 2.70 Å, where Te had 3 Mg at 2.79 Å and 1 Cd at 2.83 Å (of which 1 Mg is now 3.89 Å away and 1 Cd is now 5.18 Å away), and lies 1.7 Å off the site, and one Te atom has moved 0.9 Å towards the defect's site.", "These energies put the crystal 1 meV per atom above its competing phases of other formulas, which is within the functional's error, so it is taken as level with them, which narrows the chemical potentials' range or fixes them.", "At a charge of 0 the defect can capture an electron from the conduction-band bottom, which frees 1.89 eV. The atoms then move, by 4.0 amu^½ Å in mass-weighted distance, and give 0.45 eV to phonons, so the emission peaks at 1.44 eV. Of that relaxation, 0.10 eV is the correction for the cell's size, mostly for the ions' polarisation beyond it. The motion and its forces are only those within the cell. By the forces that set off that motion, the phonons' mean energy is 27 meV, and so the Huang–Rhys factor is 16. That makes the band 0.26 eV wide at half its height in the cold, and 0.37 eV at 300 K. The two states' parabolas cross 1.2 eV up, which is the classical barrier to capture without light. Any error in HSE06's gap passes into these energies. Stiff modes rule the phonons' mean energy, so the Huang–Rhys factor is a lower bound. In our tests of an earlier version of this method in GaN, emission peaks were 0.15 to 0.9 eV too low, or 4 to 26% of its gap.", "These numbers aren't settled, and are only for information. Counted from the valence-band top, the runs put the level (+1/0) at 0.16 eV.", "With the Fermi level less than 0.67 eV below the conduction-band bottom its energy is below zero, so it would form until it had pushed the Fermi level back.", "HSE06 often makes so wide a gap too narrow, by a few tenths of an eV or, in the widest, by over 2 eV, so levels may lie further from one edge or both than is given, and one just inside the true gap may be missed. The edges' error also passes into the formation energies of charged states, and of those with a shallow or localised carrier.", "The chemical potentials rest on energies at 0 K in r²SCAN+rVV10, by our DFT code, of the elements, the host and any competing phases, each relaxed within its symmetry and searched for lower magnetic states in small cells. Those phases were picked from lists of known and predicted crystals by earlier calculations and learned potentials' estimates, so one may have been missed. Unmeasured cells that seem to be only the host with a little of the guest weren't counted."], "on HSE06": ["Our DFT code then relaxed the perfect cell and eight of the defect's structures in HSE06, on the same lattice but without dispersion forces. The perfect cell's atoms hardly moved. The valence-band top and the gap of 2.75 eV are HSE06's by our DFT code for the crystal's own cell, whose atoms were relaxed likewise, but on a k-mesh and with its symmetry kept. That hardly changed the gap.", "At each structure's end our DFT code searched for a lower electronic state, with the net spin free. The atoms were held in that search, so it can miss a state that is lower only once they have moved. For the states that count it found none more than 0.03 eV lower.", "With r²SCAN+rVV10, VASP also relaxed the states that are stable or nearly so in a larger supercell, of 96 atoms whose images lie 15.8 Å apart, and corrected them likewise. That changed their energies by +0.03 eV at +3, −0.09 eV at +2, −0.03 eV at +1, 0.00 eV at 0 and −0.01 eV at −1. HSE06 wasn't run in that cell, and its energies at those charges are given the same changes. Any other charge takes the change of the nearest one that was repeated without a trapped carrier. Where its own hole is spread and not trapped, that state takes the change of the one without it.", "As the Fermi level rises through the gap, the defect's charge goes from +1 to −1. (+1/−1) lies 0.61 eV above the valence-band top and 2.14 eV below the conduction-band bottom. It takes more than one electron at once, but there the charge 0 lies 0.01 eV higher, so near that a negative U isn't shown.", "Counting from the valence-band top, the study from r²SCAN+rVV10's energies, in the same gap, has (+1/0) unsettled at 0.16 eV; (0/−1) at 0.87 eV. That study's energy at a charge of 0 isn't plain r²SCAN's, whose self-interaction tends to spread a carrier. The trapped hole's energy is taken from its orbital, as calculated in the same structure without that carrier.", "At a charge of −1, it has 3 Mg at 2.54 Å and 1 Cd at 2.58 Å, where Te had 3 Mg at 2.79 Å and 1 Cd at 2.83 Å. At a charge of +1, it has 3 Mg at 2.56 to 2.62 Å and 1 Te at 2.69 Å, where Te had 3 Mg at 2.79 Å and 1 Cd at 2.83 Å (of which 1 Cd is now 4.27 Å away), and lies 0.9 Å off the site, and one Te atom has moved 1.0 Å towards the defect's site.", "At a charge of +3 it can rearrange, but the best such structure that was found misses being stable by 0.09 eV where it comes nearest: it has 2 Te at 2.61 to 2.65 Å and 2 Mg at 2.67 to 2.81 Å, where Te had 3 Mg at 2.79 Å and 1 Cd at 2.83 Å (of which 1 Mg is now 3.88 Å away and 1 Cd is now 5.18 Å away), and lies 1.7 Å off the site, and one Te atom has moved 1.0 Å towards the defect's site.", "The defect's own relaxation in HSE06 gained 0.04 eV at +5, 0.05 eV at +4, 0.02 eV at +3, 0.02 eV at +2, 0.01 eV at +1, 0.02 eV at 0 and 0.00 eV at −1. With self-interaction taken out, the study in r²SCAN traps a hole 0.87 eV from the valence-band top, at a charge of 0. Methods can differ by half an eV or more on such a carrier, even on one structure.", "The following capture's numbers are only for information, and aren't settled, since one of its two states isn't counted as stable. At a charge of 0 the defect can capture an electron from the conduction-band bottom, which frees 2.15 eV. The atoms then move, by 4.9 amu^½ Å in mass-weighted distance, and give 0.42 eV to phonons, so the emission peaks at 1.73 eV. Of that relaxation, 0.10 eV is the correction for the cell's size, mostly for the ions' polarisation beyond it. The motion and its forces are only those within the cell. By the forces that set off that motion, the phonons' mean energy is 25 meV, and so the Huang–Rhys factor is 17. That makes the band 0.24 eV wide at half its height in the cold, and 0.36 eV at 300 K. The two states' parabolas cross 1.8 eV up, which is the classical barrier to capture without light. Any error in HSE06's gap passes into these energies. This capture is at the level (0/−1), 0.60 eV above the valence-band top and 2.15 eV below the conduction-band bottom. That isn't among the levels above, since the state at a charge of 0 misses being stable by 0.01 eV where it comes nearest. In that state, with one unpaired electron and 56% of the atoms' spin on one As, it has 3 Mg at 2.62 to 2.66 Å and 1 Cd at 2.72 Å, where Te had 3 Mg at 2.79 Å and 1 Cd at 2.83 Å.", "HSE06 often makes so wide a gap too narrow, by a few tenths of an eV or, in the widest, by over 2 eV, so levels may lie further from one edge or both than is given, and one just inside the true gap may be missed."], "on DD-RSH-CAM": ["Our DFT code then relaxed the perfect cell and eight of the defect's structures in DD-RSH-CAM, on the same lattice but without dispersion forces. The perfect cell's atoms moved by up to 0.01 Å, which gained 0.00 eV, and the defect's structures were given the same moves beforehand. The valence-band top and the gap of 3.36 eV are DD-RSH-CAM's by our DFT code for the crystal's own cell, whose atoms were relaxed likewise, but on a k-mesh and with its symmetry kept. That narrowed the gap by 0.01 eV. DD-RSH-CAM's share of exact exchange falls from 100% at short range to 18% at long range, which is the inverse of the crystal's electronic permittivity, and is half way between at 0.4 Å.", "At each structure's end our DFT code searched for a lower electronic state, with the net spin free. The atoms were held in that search, so it can miss a state that is lower only once they have moved. For the states that count it found none more than 0.03 eV lower.", "With r²SCAN+rVV10, VASP also relaxed the states that are stable or nearly so in a larger supercell, of 96 atoms whose images lie 15.8 Å apart, and corrected them likewise. That changed their energies by +0.03 eV at +3, −0.09 eV at +2, −0.03 eV at +1, 0.00 eV at 0 and −0.01 eV at −1. DD-RSH-CAM wasn't run in that cell, and its energies at those charges are given the same changes. Any other charge takes the change of the nearest one that was repeated without a trapped carrier. Where its own hole is spread and not trapped, that state takes the change of the one without it.", "As the Fermi level rises through the gap, the defect's charge goes from +3 to +1, then 0, then −1. (+3/+1) lies 0.24 eV above the valence-band top and 3.12 eV below the conduction-band bottom. It takes more than one electron at once, but there the charge +2 lies 0.09 eV higher, so near that a negative U isn't shown. (+1/0) lies 0.89 eV above the valence-band top and 2.46 eV below the conduction-band bottom. (0/−1) lies 0.91 eV above the valence-band top and 2.44 eV below the conduction-band bottom.", "Counting from the valence-band top, the study from r²SCAN+rVV10's energies, in HSE06's gap of 2.8 eV, has (+1/0) unsettled at 0.16 eV; (0/−1) at 0.87 eV. That puts (0/−1) 1.89 eV below HSE06's conduction-band bottom. That study's energy at a charge of 0 isn't plain r²SCAN's, whose self-interaction tends to spread a carrier. The trapped hole's energy is taken from its orbital, as calculated in the same structure without that carrier.", "At a charge of −1, it has 3 Mg at 2.53 Å and 1 Cd at 2.59 Å, where Te had 3 Mg at 2.78 Å and 1 Cd at 2.84 Å. At a charge of 0, with one unpaired electron and 58% of the atoms' spin on one As, it has 3 Mg at 2.62 to 2.66 Å and 1 Cd at 2.74 Å, where Te had 3 Mg at 2.78 Å and 1 Cd at 2.84 Å. At a charge of +1, it has 3 Mg at 2.57 to 2.62 Å and 1 Te at 2.68 Å, where Te had 3 Mg at 2.78 Å and 1 Cd at 2.84 Å (of which 1 Cd is now 4.27 Å away), and lies 0.9 Å off the site, and one Te atom has moved 1.0 Å towards the defect's site. At a charge of +3, it has 2 Te at 2.60 to 2.64 Å and 2 Mg at 2.67 to 2.81 Å, where Te had 3 Mg at 2.78 Å and 1 Cd at 2.84 Å (of which 1 Mg is now 3.89 Å away and 1 Cd is now 5.18 Å away), and lies 1.7 Å off the site, and one Te atom has moved 1.0 Å towards the defect's site.", "At a charge of +5 it can rearrange, but the best such structure that was found misses being stable by 0.43 eV where it comes nearest: it has 3 Te at 2.62 Å, where Te had 3 Mg at 2.78 Å and 1 Cd at 2.84 Å (of which 3 Mg are now 3.70 to 3.80 Å away and 1 Cd is now 5.73 Å away), and lies 2.3 Å off the site, and 3 Mg atoms have moved 0.8 to 1.0 Å away from the defect's site.", "The defect's own relaxation in DD-RSH-CAM gained 0.04 eV at +5, 0.06 eV at +4, 0.02 eV at +3, 0.03 eV at +2, 0.01 eV at +1, 0.03 eV at 0 and 0.00 eV at −1. With self-interaction taken out, the study in r²SCAN traps a hole 0.87 eV from the valence-band top, at a charge of 0. Methods can differ by half an eV or more on such a carrier, even on one structure.", "At a charge of 0 the defect can capture an electron from the conduction-band bottom, which frees 2.44 eV. The atoms then move, by 5.0 amu^½ Å in mass-weighted distance, and give 0.45 eV to phonons, so the emission peaks at 1.99 eV. Of that relaxation, 0.10 eV is the correction for the cell's size, mostly for the ions' polarisation beyond it. The motion and its forces are only those within the cell. By the forces that set off that motion, the phonons' mean energy is 25 meV, and so the Huang–Rhys factor is 18. That makes the band 0.25 eV wide at half its height in the cold, and 0.37 eV at 300 K. The two states' parabolas cross 2.2 eV up, which is the classical barrier to capture without light. Any error in DD-RSH-CAM's gap passes into these energies. Stiff modes rule the phonons' mean energy, so the Huang–Rhys factor is a lower bound. This hybrid's light, as it's calculated here, wasn't checked against measurement.", "That near the valence-band top, and at so high a charge, (+3/+1) may not lie in the gap at all, given the error of the correction for the cell's size.", "The charge 0 is stable by only 0.01 eV, which is within this method's error, so it may not be stable at all."]}, "run_times": ["HSE06 single point, with a search for lower states, in our DFT code, 2 runs (48 atoms): 125 to 160 s each on 8 vCPUs (AMD EPYC, Intel Xeon).", "HSE06 relaxation, with a search for lower states, in our DFT code, 9 runs (48 atoms): 78 to 532 s each on 8 vCPUs (AMD EPYC, Intel Xeon).", "HSE06 band edges of the host in our DFT code (8 atoms): 6 s on 16 vCPUs (AMD EPYC).", "HSE06 relaxation of the host's own cell in our DFT code (8 atoms): 12 s on 8 vCPUs (Intel Xeon).", "HSE06 band edges of the host in our DFT code (8 atoms): 13 s on 8 vCPUs (Intel Xeon).", "DD-RSH-CAM single point, with a search for lower states, in our DFT code, 2 runs (48 atoms): 170 to 216 s each on 8 vCPUs (AMD EPYC, Intel Xeon).", "DD-RSH-CAM relaxation, with a search for lower states, in our DFT code, 9 runs (48 atoms): 153 to 1,615 s each on 8 vCPUs (AMD EPYC, Intel Xeon).", "DD-RSH-CAM band edges of the host in our DFT code (8 atoms): 9 s on 16 vCPUs (AMD EPYC).", "DD-RSH-CAM relaxation of the host's own cell in our DFT code (8 atoms): 51 s on 8 vCPUs (Intel Xeon).", "DD-RSH-CAM band edges of the host in our DFT code (8 atoms): 52 s on 8 vCPUs (Intel Xeon).", "HSE06 single point of a reference in our DFT code, 2 runs (2 to 3 atoms): 22 to 28 s each on 8 vCPUs (AMD EPYC).", "r²SCAN+rVV10 single point, with a search for lower states, in our DFT code, 4 runs (48 atoms): 72 to 136 s each on 8 vCPUs (Intel Xeon).", "r²SCAN+rVV10 single point of a reference in our DFT code, 2 runs (2 to 3 atoms): 8 to 12 s each on 8 vCPUs (AMD EPYC, Intel Xeon)."]}